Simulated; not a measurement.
{"formula": "Zr3Ni6Si2", "space_group": "Im-3m", "property": "phonon-limited electrical resistivity", "method": {"name": "An attempt at harmonic phonons and their coupling to each spin's electrons by linear response in PBEsol, without spin–orbit coupling", "program": "dft", "known_error": "It leaves out magnons and disorder of the spins, and in our tests it gave 0.24 to 0.79 times the measured resistivities of seven magnets that are ordered at 300 K, and Fe's current a polarisation of 21%, against 77% measured in a film (arXiv:2412.20531)."}, "notes": ["It's in PBEsol since we don't run r²SCAN's linear response on magnets."], "caution": "The crystal's structure or ground state is in some doubt; see the notes after the results.", "structure": {"cell": {"a": 8.435}, "sites": [["Zr", "12e", 0.2809, 0, 0], ["Ni", "24h", 0, 0.3357, 0.3357], ["Si", "8c", 0.25, 0.25, 0.25]], "relaxed_in": "r²SCAN", "starting_structure": "a calculated one from the Alexandria database"}, "values": {"resistivity_300K_microohm_cm": null}, "ground_state": {"method": "r²SCAN", "program": "dft", "energy_above_hull_meV_per_atom": 10, "magnetic_order": "ferromagnetic", "kind_of_order_is_decided_in_this_method": false}, "notes_on_the_results": {"notes": ["No value is given. PBEsol loses its moments, so the response would be of another state than the ground state's. Either state may be the real one.", "The remaining notes are on the crystal's structure and ground state.", "The magnetic order is undecided, since the lowest states are too close to rank with confidence. DFT often gives a metal weak moments that the real one lacks, so this one's may not be real."]}, "run_times": {"this_property": ["PBEsol single point, 3 runs (22 atoms): from 26 s (32 k-points, spin-polarised) to 59 s (7×7×7 k-mesh, spin-polarised) on 4 vCPUs (Intel Xeon), summing to 1.9 min.", "PBEsol relaxation (22 atoms, 5×5×5 k-mesh, 5 steps): 28 s on 4 vCPUs (Intel Xeon).", "Together these used 9.5 vCPU-minutes."]}}